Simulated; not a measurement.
{"formula": "Sc2RuZn3", "space_group": "R-3m", "property": "surface energy and work function", "of": {"face": "(0 0 0 1)", "terminations": ["Sc, with Ru at 0.52 Å beneath it as cut", "3 Zn, with Sc at 1.66 Å beneath it as cut"]}, "method": {"name": "r²SCAN on a slab", "program": "dft", "known_error": "In our r²SCAN tests, work functions were 0.2 eV too low on average and up to 0.7 (37 faces of 16 crystals), and five elements' mean surface energies within 21% of measurement; compounds' are untested."}, "notes": ["The surface stress is rough: in our test on one face of a metal, it went from 0.8 to 1.9 N/m with the mesh and the thickness.", "The cut breaks 40.4 Sc–Zn (3.03 to 3.06 Å), 13.5 Ru–Zn (2.62 Å) and 4.5 Sc–Sc (3.32 Å) bonds per nm², for the two new faces together.", "The slab's two sides differ, so its energy and stress are their means, and any pair of numbers is in the order of the terminations.", "The slab is bare and stoichiometric. A learned potential (PET-OMat) chose its cut and starting positions, from which r²SCAN relaxed it, with its middle held. A reconstruction may have been missed, and no other thickness was tried."], "values": {"mean_surface_energy_J_per_m2": 1.76, "work_function_eV": [3.96, 4.52], "mean_tensile_surface_stress_averaged_over_directions_N_per_m": 1.8, "outer_atoms_move_out_from_slab_middle_A": [{"Sc": 0.08}, {"Zn": -0.09}]}, "structure": {"cell": {"a": 5.074, "c": 13.049}, "sites": [["Sc", "6c", 0, 0, 0.3729], ["Ru", "3a", 0, 0, 0], ["Zn", "9d", 0.5, 0, 0.5]], "relaxed_in": "r²SCAN", "starting_structure": "a calculated one from the Alexandria database", "slab": {"atoms": 24, "thickness_A": 17.4, "surface_cell": {"a": 5.07, "b": 5.07, "gamma": 120.0}}}, "ground_state": {"method": "r²SCAN", "program": "dft", "energy_above_hull_meV_per_atom": 6, "magnetic_order": "none"}, "run_times": {"this_property": ["The learned potential PET-OMat, first guess at the structure, which DFT may not use (6 atoms): 6 s on 4 vCPUs (AMD EPYC).", "The learned potential PET-OMat, screening and relaxations of candidate slabs, 4 runs (at most 112 atoms): from 54 s (1 face) to 2.5 min (12 faces) on 16 vCPUs, summing to 5.4 min.", "r²SCAN relaxation in a fixed cell, 6 runs (cell with vacuum): from 24 s (24 atoms, 64 k-points, 5 steps) to 5.4 min (48 atoms, 35 k-points, 11 steps) on 16 vCPUs, summing to 11 min.", "r²SCAN single point, 6 runs (cell with vacuum): from 28 s (24 atoms, 121 k-points) to 3.2 min (48 atoms, 77 k-points) on 16 vCPUs, summing to 7.7 min.", "r²SCAN single point, 2 runs (6 atoms): 47 s (1,815 k-points) and 97 s (2,178 k-points) on 4 vCPUs (Intel Xeon).", "r²SCAN single point, 2 runs: 54 s (6 atoms, 1,936 k-points) and 1.9 min (12 atoms, 1,188 k-points) on 4 vCPUs (Intel Xeon 6975P-C).", "r²SCAN single point (12 atoms, 1,232 k-points): 9 s on one H100 GPU.", "Together these used 6.9 vCPU-hours and 9 s of an H100.", "These runs were for 6 cuts of its faces together."]}}